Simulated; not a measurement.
{"formula": "YZnF5", "space_group": "C2/c", "property": "elastic stiffness", "method": {"name": "r²SCAN, from the stresses under strains of about 1% with the atoms relaxed, at 0 K", "program": "dft", "known_error": "In our tests of r²SCAN on semiconductors and insulators without moments, the bulk modulus was typically 6% from the measured one (167 crystals), and the shear modulus 4%, mostly too high (57)."}, "notes": ["The constants are the independent ones, in Voigt's notation, with x along a and y in the plane of a and b.", "The first three moduli are a polycrystal's, as Hill's means of Reuss's and Voigt's bounds, and they give the sound speeds and the Debye temperature. The hydrostatic bulk modulus is a single crystal's, in the limit of zero pressure. The minimum conductivity is Cahill's estimate of what vibrations alone would carry in the same solid fully disordered, at high temperature, and isn't the crystal's.", "An elastically stable crystal can still have unstable vibrations.", "The remaining notes are on the crystal's structure and ground state.", "The gap of a halide in r²SCAN is typically 25 to 35% too narrow, by our tests."], "caution": "Some of these results are doubtful; see the notes after them.", "values": {"bulk_modulus_GPa": 97.4, "shear_modulus_GPa": 35.0, "young_modulus_GPa": 93.7, "poisson_ratio": 0.34, "elastically_stable": true, "elastic_constants_GPa": {"C11": 210, "C12": 49.7, "C13": 72.5, "C22": 141, "C23": 76.0, "C33": 138, "C44": 36.3, "C55": 61.7, "C66": 20.9, "C15": 62.1, "C25": -17.5, "C35": -17.0, "C46": -9.4}, "density_g_per_cm3": 4.08, "hydrostatic_bulk_modulus_GPa": 96.4, "bulk_modulus_bounds_GPa": [96.4, 98.4], "shear_modulus_bounds_GPa": [26.8, 43.2], "universal_anisotropy_index": 3.1, "bulk_over_shear_modulus": 2.78, "young_moduli_along_x_y_z_GPa": [83.1, 94.2, 70.3], "linear_compressibilities_along_x_y_z_per_TPa": [2.84, 4.17, 3.36], "longitudinal_sound_speed_km_per_s": 5.95, "transverse_sound_speed_km_per_s": 2.93, "mean_sound_speed_km_per_s": 3.29, "debye_temperature_K": 402, "minimum_lattice_thermal_conductivity_W_per_m_K": 1.1}, "structure": {"cell": {"a": 8.953, "b": 6.641, "c": 7.505, "beta": 114.47}, "sites": [["Y", "4e", 0, 0.4451, 0.25], ["Zn", "4a", 0, 0, 0], ["F", "4e", 0, 0.1073, 0.25], ["F", "8f", 0.0108, 0.3134, 0.9648], ["F", "8f", 0.2391, 0.0275, 0.6247]], "relaxed_in": "r²SCAN", "starting_structure": "a calculated one from the Alexandria database"}, "ground_state": {"method": "r²SCAN", "program": "dft", "energy_above_hull_meV_per_atom": 65, "magnetic_order": "none"}, "notes_on_the_results": {"notes": ["The crystal is so anisotropic that its polycrystal's shear modulus, and what follows from that, is only a rough guide."]}, "run_times": {"this_property": ["r²SCAN relaxation in a fixed cell for the elastic constants, 9 runs (14 atoms, 128 k-points): from 6 s (1 step) to 19 s (5 steps) on 16 vCPUs (AMD EPYC), summing to 2.0 min."]}}